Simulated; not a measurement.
{"material": "CaRh2Ge2", "structure_type": "space group I4/mmm", "space_group": "I4/mmm (139)", "method": "Plane-wave PAW DFT, on a perfect, fully ordered crystal. r²SCAN, PBEsol and RPBE each relaxed it at 0 K within its space group, and searched its primitive cell for a lower electronic or magnetic state. Each keeps its own lattice. The main method is r²SCAN, whose lattice and moments any further method takes, with no such search. Spin–orbit coupling is left out unless it's named. Each film or square line is a flawless single crystal at 295 K, with the bulk's bands, and with walls that are assumed to scatter every electron diffusely. Grain boundaries, liners, surface states and confinement are left out, so the narrowest widths only show that model's limit. It's solved in the relaxation-time approximation, in which each state takes the transport time of the nearest patch of the Fermi surface in the bulk's full Boltzmann solution for scattering by phonons. A mean is over 192 evenly spread orientations, as for long grains in series.", "lab_check": "This model passed its lab check on elemental metals' films. With diffuse faces the main method differed from 16 measured rises in resistivity of thin single-crystal films, of 6 elemental metals and nearly all from one laboratory, by 39% on average (12 too low), where our limit for passing is 50%, and gave about half of the one magnet's. It differed from 12 less certain values by a factor of 1.5 on average. An earlier study of this model missed a stricter limit on more films. Lines are unchecked. No compound has a firm check.", "conventional_cell_by_method": {"r²SCAN": {"a_A": 4.142, "c_A": 10.4095}, "PBEsol": {"a_A": 4.1169, "c_A": 10.3493}, "RPBE": {"a_A": 4.2128, "c_A": 10.5788}}, "primitive_cell_in_r²SCAN": {"vectors_A": [[-2.071, 2.071, 5.2047], [2.071, -2.071, 5.2047], [2.071, 2.071, -5.2047]], "fractional_sites": [["Ca", 0.0, 0.0, 0.0], ["Rh", 0.75, 0.25, 0.5], ["Rh", 0.25, 0.75, 0.5], ["Ge", 0.3734, 0.3734, 0.0], ["Ge", 0.6266, 0.6266, 0.0]]}, "largest_difference_from_a_fuller_solution_on_the_Cartesian_axes_at_5_to_20_nm_percent": {"r²SCAN": 1.2, "PBEsol": 1.3, "RPBE": 1.0, "r²SCAN with spin–orbit coupling": 1.1}, "widths_nm": [2, 3, 4, 5, 7, 10, 15, 20, 30, 50], "mean_resistivity_uohm_cm": {"r²SCAN": {"bulk": 14.0, "film": [54.0, 42.3, 36.0, 32.0, 27.3, 23.5, 20.3, 18.7, 17.1, 15.8], "line": [107.0, 76.8, 61.4, 52.1, 41.3, 33.0, 26.6, 23.3, 20.0, 17.5]}, "PBEsol": {"bulk": 14.3, "film": [53.8, 42.2, 36.0, 32.0, 27.3, 23.5, 20.5, 18.9, 17.2, 16.0], "line": [106.0, 75.9, 60.8, 51.6, 41.0, 32.9, 26.5, 23.3, 20.2, 17.7]}, "RPBE": {"bulk": 15.7, "film": [56.6, 44.6, 38.1, 34.0, 29.1, 25.2, 22.0, 20.4, 18.7, 17.5], "line": [110.0, 79.0, 63.4, 54.0, 43.0, 34.8, 28.2, 24.9, 21.7, 19.2]}, "r²SCAN with spin–orbit coupling": {"bulk": 14.2, "film": [54.2, 42.4, 36.2, 32.2, 27.4, 23.6, 20.5, 18.9, 17.2, 15.9], "line": [107.0, 76.9, 61.5, 52.1, 41.4, 33.1, 26.7, 23.4, 20.2, 17.6]}}, "least_and_most_of_the_orientations_tried_in_r²SCAN_uohm_cm": {"film": {"5 nm": [18.1, 42.2], "10 nm": [13.9, 30.2], "20 nm": [11.4, 23.5]}, "line": {"5 nm": [30.6, 65.2], "10 nm": [19.7, 40.7], "20 nm": [14.1, 28.3]}}, "by_top_face_in_r²SCAN_uohm_cm": {"(001), with the current along [100]": {"film": {"5 nm": 41.9, "10 nm": 30.2, "20 nm": 23.5}, "line": {"5 nm": 65.1, "10 nm": 40.7, "20 nm": 28.3}}, "(001), with the current at right angles to [100]": {"film": {"5 nm": 41.9, "10 nm": 30.2, "20 nm": 23.5}, "line": {"5 nm": 65.0, "10 nm": 40.6, "20 nm": 28.3}}, "(100), with the current along [010]": {"film": {"5 nm": 35.5, "10 nm": 26.3, "20 nm": 21.3}, "line": {"5 nm": 65.0, "10 nm": 40.6, "20 nm": 28.3}}, "(100), with the current at right angles to [010]": {"film": {"5 nm": 18.1, "10 nm": 13.9, "20 nm": 11.4}, "line": {"5 nm": 30.6, "10 nm": 19.7, "20 nm": 14.1}}, "(110), with the current along [1-10]": {"film": {"5 nm": 35.0, "10 nm": 26.2, "20 nm": 21.3}, "line": {"5 nm": 63.5, "10 nm": 40.0, "20 nm": 28.0}}, "(110), with the current at right angles to [1-10]": {"film": {"5 nm": 20.1, "10 nm": 14.7, "20 nm": 11.7}, "line": {"5 nm": 30.9, "10 nm": 20.0, "20 nm": 14.3}}, "(101), with the current along [010]": {"film": {"5 nm": 38.3, "10 nm": 27.6, "20 nm": 21.9}, "line": {"5 nm": 65.2, "10 nm": 40.7, "20 nm": 28.3}}, "(101), with the current at right angles to [010]": {"film": {"5 nm": 24.1, "10 nm": 17.0, "20 nm": 13.3}, "line": {"5 nm": 35.4, "10 nm": 22.6, "20 nm": 16.0}}, "(111), with the current along [1-10]": {"film": {"5 nm": 35.2, "10 nm": 26.3, "20 nm": 21.4}, "line": {"5 nm": 63.6, "10 nm": 40.1, "20 nm": 28.0}}, "(111), with the current at right angles to [1-10]": {"film": {"5 nm": 20.7, "10 nm": 15.3, "20 nm": 12.3}, "line": {"5 nm": 34.5, "10 nm": 21.7, "20 nm": 15.3}}}, "mean_resistivity_of_a_10_nm_line": {"range_across_methods_as_percent_of_their_mean": 5.5, "over_copper's_in_the_same_functional": {"r²SCAN": 4.07, "PBEsol": 4.1, "RPBE": 4.0, "r²SCAN with spin–orbit coupling": 4.08}}, "mean_resistivity_of_a_5_nm_line": {"range_across_methods_as_percent_of_their_mean": 4.5, "over_copper's_in_the_same_functional": {"r²SCAN": 3.59, "PBEsol": 3.6, "RPBE": 3.5, "r²SCAN with spin–orbit coupling": 3.59}}, "run_times": ["r²SCAN relaxation of the crystal, with a search for lower electronic states, in the DFT code (5 atoms): 194 s on 32 vCPUs (AMD EPYC).", "PBEsol relaxation of the crystal, with a search for lower electronic states, in the DFT code (5 atoms): 293 s on 32 vCPUs (AMD EPYC 9755).", "RPBE relaxation of the crystal, with a search for lower electronic states, in the DFT code (5 atoms): 240 s on 32 vCPUs (AMD EPYC 9755).", "r²SCAN phonons and phonon-limited resistivity, in the DFT code (5 atoms): 1,420 s on 32 vCPUs (AMD EPYC).", "PBEsol phonons and phonon-limited resistivity, in the DFT code (5 atoms): 1,554 s on 32 vCPUs (AMD EPYC 9755).", "RPBE phonons and phonon-limited resistivity, in the DFT code (5 atoms): 993 s on 32 vCPUs (Intel Xeon).", "r²SCAN with spin–orbit coupling phonons and phonon-limited resistivity, in the DFT code (5 atoms): 20,559 s on 32 vCPUs (Intel Xeon)."]}